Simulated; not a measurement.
{"formula": "TiIrZnAl", "space_group": "F-43m", "property": "elastic stiffness", "method": {"name": "r²SCAN, from the stresses under strains of about 1% with the atoms relaxed, at 0 K", "program": "dft", "known_error": "In our tests of r²SCAN on semiconductors and insulators without moments, the bulk modulus was typically 6% from the measured one (167 crystals), and the shear modulus 4%, mostly too high (57)."}, "notes": ["The constants are the independent ones, in Voigt's notation.", "The first three moduli are a polycrystal's, as Hill's means of Reuss's and Voigt's bounds, and they give the sound speeds and the Debye temperature. The hydrostatic bulk modulus is a single crystal's, in the limit of zero pressure. The minimum conductivity is Cahill's estimate of what vibrations alone would carry in the same solid fully disordered, at high temperature, and isn't the crystal's.", "An elastically stable crystal can still have unstable vibrations.", "The values leave out spin–orbit coupling.", "The remaining notes are on the crystal's structure and ground state.", "In an intermetallic compound, boride, carbide or silicide of a transition metal, the gap in r²SCAN can be too wide as well as too narrow."], "caution": "Some of these results are doubtful; see the notes after them.", "structure": {"cell": {"a": 6.117}, "sites": [["Ti", "4a", 0, 0, 0], ["Ir", "4c", 0.25, 0.25, 0.25], ["Zn", "4d", 0.75, 0.75, 0.75], ["Al", "4b", 0.5, 0.5, 0.5]], "relaxed_in": "r²SCAN", "starting_structure": "a calculated one from the Alexandria database"}, "values": {"bulk_modulus_GPa": 185, "shear_modulus_GPa": 54.8, "young_modulus_GPa": 149, "poisson_ratio": 0.37, "elastically_stable": true, "elastic_constants_GPa": {"C11": 204, "C12": 175, "C44": 121}, "density_g_per_cm3": 9.65, "hydrostatic_bulk_modulus_GPa": 185, "bulk_modulus_bounds_GPa": [185, 185], "shear_modulus_bounds_GPa": [30.8, 78.7], "universal_anisotropy_index": 7.8, "bulk_over_shear_modulus": 3.37, "young_moduli_along_x_y_z_GPa": [42.4, 42.4, 42.4], "linear_compressibilities_along_x_y_z_per_TPa": [1.8, 1.8, 1.8], "longitudinal_sound_speed_km_per_s": 5.17, "transverse_sound_speed_km_per_s": 2.38, "mean_sound_speed_km_per_s": 2.68, "debye_temperature_K": 329, "minimum_lattice_thermal_conductivity_W_per_m_K": 0.94}, "ground_state": {"method": "r²SCAN", "program": "dft", "energy_above_hull_meV_per_atom": 0, "magnetic_order": "none"}, "notes_on_the_results": {"notes": ["The crystal is so anisotropic that its polycrystal's shear modulus, and what follows from that, is only a rough guide."]}, "run_times": {"this_property": ["r²SCAN relaxation in a fixed cell for the elastic constants, 2 runs (4 atoms, 17×17×17 k-mesh, 4 steps): 44 to 55 s each on 16 vCPUs (AMD EPYC)."]}}